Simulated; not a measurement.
{"formula": "NbPd15Zn4", "space_group": "P4/mmm", "property": "plasma frequency and Fermi velocity", "method": {"name": "r²SCAN", "program": "The DFT code and BoltzTraP2 26.3.1", "known_error": "In our tests on 28 metals, its plasma frequencies missed the measured ones by 13% in the median and were mostly too high, most of all in the magnets Fe and FeSn, at 1.7 and 2.6 times the measured."}, "notes": ["BoltzTraP2 interpolated the bands from 507 irreducible k-points. The sums over the Fermi surface are at 300 K, without spin–orbit coupling. The plasma frequency is Drude's, unscreened. All electrons are taken to have one mean free path λ, which isn't calculated. Correlations that make electrons heavier are left out."], "structure": {"cell": {"a": 3.896, "c": 19.357}, "sites": [["Nb", "1a", 0, 0, 0], ["Pd", "1c", 0.5, 0.5, 0], ["Pd", "2e", 0, 0.5, 0.5], ["Pd", "2h", 0.5, 0.5, 0.201], ["Pd", "2h", 0.5, 0.5, 0.4013], ["Pd", "4i", 0, 0.5, 0.1001], ["Pd", "4i", 0, 0.5, 0.3018], ["Zn", "2g", 0, 0, 0.2043], ["Zn", "2g", 0, 0, 0.4001]], "relaxed_in": "r²SCAN", "starting_structure": "a calculated one from the Alexandria database"}, "values": {"plasma_frequency_eV": 3.36, "rms_fermi_velocity_1e5_m_per_s": 2.63, "resistivity_times_mean_free_path_1e-16_ohm_m2": 14.3, "lowest_plasma_frequency_eV": 1.99, "highest_plasma_frequency_eV": 3.87, "resistivity_times_mean_free_path_along_best_axis_1e-16_ohm_m2": 11.2, "resistivity_times_mean_free_path_along_worst_axis_1e-16_ohm_m2": 32.4}, "ground_state": {"method": "r²SCAN", "program": "dft", "energy_above_hull_meV_per_atom": 54, "magnetic_order": "none"}, "notes_on_the_results": {"notes": ["The plasma frequency is 3.87 eV in the ab plane and 1.99 along c, with a root mean square of 3.36. On their own k-mesh, these sums have 0.92 states per eV and atom at the Fermi level.", "The resistivity times λ is 11.2 × 10⁻¹⁶ Ω m² in the ab plane and 32.4 along c, with a harmonic mean of 14.3."]}, "run_times": {"this_property": ["r²SCAN single point with band energies, 7 runs (20 atoms, 144 k-points): from 19 s (bands at 44 k-points) to 93 s (bands at 320 k-points) on 16 vCPUs (Intel Xeon), summing to 6.4 min.", "BoltzTraP2, band interpolation and Boltzmann transport, 4 runs (20 atoms): from 4 s (14 bands, 44 irreducible k-points) to 8 s (15 bands, 507 irreducible k-points) on 4 vCPUs (AMD EPYC), summing to 23 s.", "Together these used 1.7 vCPU-hours."]}}